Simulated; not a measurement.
{"step": "CH3OH* → CH3* + OH*", "covered_by": "Cl*, 6 in the cell, or 5.9 a nm²", "face": "Ru(0001)", "about": "Part of a network of reactions for the thermal atomic layer deposition of Ru on itself. The slab was cut from the crystal at rev-vdW-DF2's lattice (a = 2.711, c = 4.276 Å), and is 6.4 Å thick, with its lowest 50% of atoms held. In rev-vdW-DF2's tests of this slab with Cl, CO and an adatom, a finer k-mesh than the energies' moved an energy of adsorption by up to 0.01 eV (0.5%), a wider cell (where the site was the same) by 0.01 eV (0.6%), and more held layers by 0.07 eV (3.3%), where the percentages are of those energies' mean size.", "method": "Plane-wave PAW DFT in our DFT code. rev-vdW-DF2 made the structures and vibrations, from starts that learned potentials proposed, and r²SCAN+rVV10, optB88-vdW and RPBE are single points on those structures. optB88-vdW is close kin to rev-vdW-DF2, so their agreement shows little. RPBE has no dispersion, so it binds large fragments too weakly, to the slab and to each other. A star marks what is adsorbed. Energies are electronic, with no zero-point energy unless they say so. PET-MAD ran with D3 dispersion. The slab is Ru64, with its lowest 32 atoms held, in a cell of 1.02 nm² by 25 Å, with a dipole correction. Its k-mesh is 2×2 shifted for structures and 3×3 shifted for energies, which are extrapolated from a Gaussian smearing of 0.2 eV. Each energy had a search for lower electronic states. rev-vdW-DF2's also tested for a magnet, and the other methods have spin only where it found one. In a bond or a structure the slab's atoms are marked (s) and the layer's (l), and z is from the slab's highest atom under the layer alone. Atoms count as bonded within 1.22 times the sum of their covalent radii plus 0.1 Å, and hollows of different stacking aren't told apart. Wavenumbers are with the slab held still, so by the reduced mass the stretch of a bond to one of its atoms is too low, by up to about half where that atom is much the lighter. The layer is held still too, so the stretch of a heavy atom's bond to one of its light atoms can be several times too low. The layer's copies are spectators, and whatever the equation names is added to them. Every structure has that same count, which stay whole on the slab but are arranged anew, and its energy is taken against the layer alone, as its own search arranged it, which needn't be the lowest way. What is added can squeeze the spectators into the rest of a small cell, which can cost more than on a wide face at this coverage. Only a metal atom that is added, bare or in a complex, may bond to spectators, and not if one of its ligands is their like. Any other bond to one counts as another species, and so as another step. Whether such a layer would form, or last at a process's temperature, isn't tested here. Each reactant and product is at its lowest found, in a cell of its own with the whole layer.", "the_layer_alone_in_rev-vdW-DF2": {"copies_by_their_bonds": {"Cl to 3 Ru": 4, "Cl to 2 Ru": 2}}, "search": "The learned potential PET-MAD began 18 scans and 40 guesses with the bonds half made, tried tops in 112 further arrangements of the spectators, and refined the lowest. DFT tried 3 of its lowest paths, and a lower one may exist. Moves between sites, of the spectators too, are taken to be faster than the step.", "known_errors": ["Against 15 barriers of small molecules on Ru, Rh, Ir and NiAl, derived from measurements (three are those of functionals that match molecular beams, one of them RPBE), the mean absolute error was 0.41 eV (46% of the mean size) in rev-vdW-DF2, 0.50 (55%) in r²SCAN+rVV10, 0.35 (39%) in optB88-vdW and 0.16 (18%) in RPBE. On average rev-vdW-DF2 put the 7 from the gas 0.56 eV (77%) too low, the 5 splittings on the surface 0.29 eV (31%) too low and the 3 recombinations 0.28 eV (22%) too high. In rev-vdW-DF2, 29 differences between them of over 0.2 eV (0.87 on average) were 58% off, and 86% had the right sign. So rev-vdW-DF2 missed our pass mark (0.2 eV and 25%, with differences under 50% off and 85% right in sign). RPBE met it. Trends between faces are barely tested. No measured case had a halogen, a precursor or a large ligand, or was on Mo or a silicide.", "That check is of clean faces. Among spectators only two values were checked, water's binding among O on Ru and CO's barrier to burning among O on Rh (with 0.44 of a layer, against the measured 0.5), and the mean absolute error was 0.18 eV (20% of the mean size) in rev-vdW-DF2, 0.33 (37%) in r²SCAN+rVV10, 0.18 (21%) in optB88-vdW and 0.27 (30%) in RPBE. These are too few for a pass.", "A lower arrangement may exist. A fragment that is no step's reactant has seldom had such a start.", "Of 161 random states and tops on covered faces, a search twice as long from another seed found one lower by over 0.1 eV for 29 (18%), by 1.12 eV at most, and only a higher one for 25. It found one for 1 of the 2 that had none.", "In 14 random cases with no spin in the narrower cells, VASP's r²SCAN+rVV10 gave the saddles' heights over their two ends within 0.008 eV of this program's on average (1.0% of their mean size), and 0.04 eV at worst."], "outcome": "The top is a saddle that was converged on DFT's forces, with a negative curvature along its mode. DFT relaxations from its two sides gave the structures before and after it. Those could stop at 0.05 eV/Å, so either may be a shelf and no true minimum.", "top_above_the_reactants_eV": {"covered": {"rev-vdW-DF2": 2.03, "r²SCAN+rVV10": 2.19, "optB88-vdW": 2.01, "RPBE": 2.21, "range": "0.20 eV, 9% of their mean size (0.18 eV without RPBE)"}, "clean": {"rev-vdW-DF2": 1.68, "r²SCAN+rVV10": 1.83, "optB88-vdW": 1.67, "RPBE": 1.82}}, "top_above_the_free_molecule_eV": {"covered": {"rev-vdW-DF2": 1.14, "r²SCAN+rVV10": 1.12, "optB88-vdW": 1.0, "RPBE": 2.05, "range": "1.05 eV, 79% of their mean size (0.14 eV without RPBE)", "signs": "agree"}, "clean": {"rev-vdW-DF2": 0.92, "r²SCAN+rVV10": 0.91, "optB88-vdW": 0.88, "RPBE": 1.7}}, "top_above_the_products_eV": {"covered": {"rev-vdW-DF2": 2.05, "r²SCAN+rVV10": 2.17, "optB88-vdW": 2.06, "RPBE": 2.07, "range": "0.12 eV, 6% of their mean size (0.12 eV without RPBE)"}, "clean": {"rev-vdW-DF2": 2.64, "r²SCAN+rVV10": 2.95, "optB88-vdW": 2.5, "RPBE": 2.38}}, "reaction_energy_eV": {"covered": {"rev-vdW-DF2": -0.01, "r²SCAN+rVV10": 0.02, "optB88-vdW": -0.05, "RPBE": 0.13, "range": "0.18 eV, of values near zero (0.07 eV without RPBE)", "signs": "differ, but only by RPBE's"}, "clean": {"rev-vdW-DF2": -0.96, "r²SCAN+rVV10": -1.12, "optB88-vdW": -0.83, "RPBE": -0.56}}, "rise_of_the_top_from_the_clean_face_eV": {"rev-vdW-DF2": 0.21, "r²SCAN+rVV10": 0.21, "optB88-vdW": 0.12, "RPBE": 0.35, "range": "0.23 eV, 103% of their mean size (0.09 eV without RPBE)", "signs": "agree"}, "rates": {"about": "By transition-state theory, at kT/h over the highest in free energy of the top and the two sides, with no tunnelling, diffusion or count of equivalent paths. Where two fragments meet, a constant is per site, and is to be multiplied by both coverages. The adsorbate's atoms vibrate harmonically on a rigid slab, with imaginary modes and those under 50 cm⁻¹ raised to that, which understates the entropy of what is loosely bound. They leave out the layer's own vibrations and the entropy of its arrangements.", "°C": [200, 300, 400], "forward": {"rev-vdW-DF2_zero_point_change_to_the_top_eV": -0.14, "rev-vdW-DF2_prefactor_over_the_top_at_300_°C_per_s": "7.7e+12", "log10_rate_constant_per_s": {"rev-vdW-DF2": [-7.4, -3.8, -1.2], "r²SCAN+rVV10": [-9.1, -5.2, -2.4], "optB88-vdW": [-7.2, -3.6, -1.1], "RPBE": [-9.2, -5.3, -2.5], "range": [2.0, 1.7, 1.4], "range_without_RPBE": [1.9, 1.6, 1.3]}}, "backward": {"rev-vdW-DF2_zero_point_change_to_the_top_eV": -0.01, "rev-vdW-DF2_prefactor_over_the_top_at_300_°C_per_s": "8.8e+12", "log10_rate_constant_per_s": {"rev-vdW-DF2": [-8.8, -5.0, -2.3], "r²SCAN+rVV10": [-10.2, -6.1, -3.2], "optB88-vdW": [-8.9, -5.1, -2.4], "RPBE": [-9.1, -5.2, -2.5], "range": [1.4, 1.1, 0.9], "range_without_RPBE": [1.4, 1.1, 0.9]}}, "from_the_gas": {"about": "Of an ideal gas that is trapped at every collision, and then either leaves or takes this step, on 15 sites a nm². It assumes a free way to where the path begins, which may be a ready hole in the layer, so the real chance may be orders of magnitude lower.", "collisions_per_site_and_s_at_10_Pa": [14000.0, 13000.0, 12000.0], "log10_chance_per_collision_if_the_way_in_is_free": {"rev-vdW-DF2": [-15.4, -13.2, -11.7], "r²SCAN+rVV10": [-15.2, -13.1, -11.5], "optB88-vdW": [-14.0, -12.1, -10.7], "RPBE": [-25.1, -21.3, -18.5], "range": [11.1, 9.2, 7.8], "range_without_RPBE": [1.4, 1.1, 1.0]}}}, "in_rev-vdW-DF2": {"apart": {"CH3OH*": "O to 1 Ru", "CH3*": "C to 1 Ru", "OH*": "O to 2 Ru"}, "along_the_path": {"before": {"eV_against_the_top_on_the_structures_mesh": -2.03, "parting_C1–O5_Å": 1.45, "bonded": "O to 1 Ru"}, "top": {"eV_against_the_top_on_the_structures_mesh": 0.0, "parting_C1–O5_Å": 2.09, "bonded": "O to 2 Ru"}, "after": {"eV_against_the_top_on_the_structures_mesh": -1.63, "parting_C1–O5_Å": 2.84, "bonded": "C to 2 Ru; H to 1 Ru; O to 2 Ru"}}, "at_the_top": {"bonds_to_the_slab_Å": {"O5–Ru(s)": [2.14, 2.25]}, "own_bonds_Å": {"C1–H2": 1.09, "C1–H3": 1.09, "C1–H4": 1.09, "O5–H6": 0.98}, "bader_charge_e": -0.19, "bader_charges_e": {"C1": -0.02, "H2": 0.08, "H3": 0.08, "H4": 0.07, "O5": -0.95, "H6": 0.55}, "work_function_eV": {"the_layer_alone": 5.26, "with_it": 4.93}, "wavenumbers_cm-1": "478i 110 136 163 173 196 369 601 672 720 852 1033 1347 1379 3014 3163 3192 3476", "to_the_nearest_spectators_Å": ["H6–Cl(l) 2.61", "H3–Cl(l) 2.84", "H2–Cl(l) 2.92"], "structure_Å": "C1 0.00 0.00 2.80; H2 -0.99 -0.38 2.56; H3 0.85 -0.67 2.66; H4 0.06 0.67 3.66; O5 0.60 1.73 1.80; H6 -0.15 2.26 2.16; Ru(s) 0.04 0.55 0.11; Ru(s) 1.37 2.83 -0.01; Cl(l) -2.65 2.99 2.07; Cl(l) 2.85 -2.56 1.94; Cl(l) -3.85 -0.43 1.97"}}, "run_times": ["a search for a fragment's layers with the learned potential PET-MAD (77 atoms): 969 s on 16 vCPUs (AMD EPYC).", "anneals by molecular dynamics, and relaxations with a learned potential, and not DFT (70 atoms): 92 s on one shared H100.", "relaxations with a learned potential, and not DFT (70 atoms): 1 s on one shared H100.", "rev-vdW-DF2 relaxation of a slab in our DFT code, 4 runs (70 atoms): 33 to 39 s each on 16 vCPUs (AMD EPYC).", "rev-vdW-DF2 single point on a slab in our DFT code, with a search for lower electronic states, 4 runs (70 to 76 atoms): 27 to 440 s each on 16 vCPUs (AMD EPYC, Intel Xeon).", "a search for a fragment's poses with the learned potential PET-MAD (70 atoms): 134 s on 16 vCPUs (AMD EPYC).", "a search for a step's saddles with the learned potential PET-MAD, 2 runs (70 to 76 atoms): 1,470 to 1,519 s each on 16 vCPUs (AMD EPYC).", "a search for a fragment's poses among spectators with the learned potential PET-MAD (76 atoms): 350 s on 16 vCPUs (Intel Xeon).", "rev-vdW-DF2 search for a saddle and its ends in our DFT code, with the learned potential PET-MAD choosing the steps (76 atoms): 954 s on 16 vCPUs (AMD EPYC).", "r²SCAN+rVV10 single point on a slab in our DFT code, with a search for lower electronic states, 2 runs (70 to 76 atoms): 141 to 660 s each on 16 vCPUs (AMD EPYC, Intel Xeon).", "optB88-vdW single point on a slab in our DFT code, with a search for lower electronic states, 2 runs (70 to 76 atoms): 41 to 80 s each on 16 vCPUs (AMD EPYC).", "RPBE single point on a slab in our DFT code, with a search for lower electronic states, 2 runs (70 to 76 atoms): 38 to 67 s each on 16 vCPUs (AMD EPYC).", "rev-vdW-DF2 force constants of an adsorbate by finite differences in our DFT code (76 atoms): 1,425 s on 16 vCPUs (Intel Xeon)."]}